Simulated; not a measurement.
{"material": "amorphous SiO₂/largely crystalline HfO₂ with an oxide layer of 75% Ag and 25% Mg", "family": "dipole layers between amorphous silica and largely crystalline hafnia", "design": {"dopant": "Mg", "codopant": "Ag", "share": 75}, "added_cations_1e14_per_cm2": {"Ag": 5.44, "Mg": 1.81}, "method": "Learned potentials made this structure. NEP89 quenched the two films, and PET-MAD relaxed them, and then, with every mass set to 25 u, melted the middle of the stack at 5000 K, held it at 3200 K for 4.5 ps, cooled it to 1400 K in 9 ps and then to 100 K, and relaxed it. r²SCAN at 500 eV (PAW, Γ point, dipole correction) then relaxed it for up to 12 steps, towards 0.12 eV/Å. Atoms tagged 0 stayed where the potentials put them, and those tagged 2 moved as one body. The undoped stacks' and crystalline oxides' values were calculated beforehand in the DFT code, with the same PAW files. A threshold shift is the vacuum step of a blank, which is the same stack with a layer of HfO₂, less this stack's.", "check_against_measurements": "This method missed its check: for six elements, differences between mean shifts were 0.32 V off, where 0.25 was allowed and predicting no change gives 0.44. That supports a large change's direction, and not its size. The other quantities are unchecked. No measured shift was compared for Ag.", "limits": "There is no silicon channel, gate metal or fixed charge, and the layer was put at the interface by hand. The potentials have no explicit long-range electrostatics. PET-MAD's energies favour large dipoles more than r²SCAN's do, so it probably exaggerates differences between layers. The slab's free faces can set its gap. The melt's height is fixed by an assumed volume for each oxide, which the added thickness mostly repeats.", "note": "This is one small glass. Its step scatters from glass to glass by 0.6 to 1.2 V, depending on the layer, so only the mean of many is a prediction. A state's shares are as the DFT code divides it among the atoms, and another division would give other shares.", "zero_of_the_shifts": "The blank only adds HfO₂ to HfO₂, which should shift nothing, yet its vacuum step lies 0.26 ± 0.05 V from that of the stack with no layer, for an unknown cause. So the zero of these shifts is unsure by about that much, and those from the blank were mostly more negative than the measured ones.", "threshold_shift_of_all_cells_V": {"mean": -0.831, "standard_error": 0.078, "cells": 123, "mean_from_the_stack_with_no_layer": -0.569}, "r2SCAN": {"vacuum_step_hafnia_less_silica_eV": 0.426, "slab_gap_eV": 1.765, "highest_filled_state_shares": {"O": 0.42, "Si": 0.0, "Hf": 0.04, "Ag": 0.54, "Mg": 0.0}, "lowest_empty_state_shares": {"O": 0.48, "Si": 0.11, "Hf": 0.03, "Ag": 0.38, "Mg": 0.0}, "threshold_shift_V": -2.07, "largest_force_left_eV_per_angstrom": 0.115, "dopants": {"Ag": {"effective_coordination_number": 3.5, "oxygen_bond_angstrom": 2.326, "share_of_its_oxygens_on_Si": 0.45, "share_of_its_oxygens_on_Hf": 0.7}, "Mg": {"effective_coordination_number": 5.2, "oxygen_bond_angstrom": 2.079, "share_of_its_oxygens_on_Si": 0.08, "share_of_its_oxygens_on_Hf": 1.0}}, "Si_O_Si_bridges": 43, "oxygens_on_one_Si": 9, "O_O_bonds": 0}, "structure_from_the_learned_potentials": {"cell_angstrom": [10.5, 10.5, 28.0], "elements": "O Si Si O O Si Si O O Si O O Si O O O O O Si O O O O O O O O O Si O O Si O O O Si Si O O O Si O O O Si O O Si O O Si Si Si O Si O O O O Si O O Si Si Si O Si Si O O O O O O Hf O Hf Hf O O O O Hf Hf O Hf O O O O O O Hf Hf O O Hf Hf O O Hf O O Hf Hf O O O O Hf Hf O O Hf O O Hf O O O O O Hf O O Hf O Hf O Hf O O O O Hf O O O Hf O O O O Hf Ag O O Ag Ag O Mg O Ag Mg O Ag Ag", "tags": "0111010000010110100011110101010100000000111101111010001110010101110110011122112221212211122212112211221222211112112111221212121112222212112211211111111111111", "positions_angstrom": [[0.079, 10.281, 7.668], [7.103, 2.073, 13.582], [8.212, 5.69, 10.578], [1.12, 3.59, 9.789], [1.404, 2.57, 7.464], [7.09, 3.526, 9.075], [5.028, 10.358, 7.032], [2.867, 2.865, 5.354], [10.083, 4.404, 7.687], [9.795, 4.608, 6.076], [2.537, 8.238, 8.436], [8.328, 2.8, 9.826], [1.362, 2.436, 5.842], [8.902, 9.261, 11.898], [4.511, 1.113, 10.708], [9.0, 10.304, 5.508], [7.735, 7.255, 10.614], [5.268, 10.115, 8.611], [1.043, 3.939, 8.264], [8.203, 4.44, 5.725], [8.697, 9.196, 9.264], [3.726, 6.669, 12.07], [10.208, 3.129, 11.752], [0.728, 8.108, 10.487], [4.459, 1.349, 6.728], [7.453, 8.403, 13.81], [0.972, 0.906, 5.452], [3.966, 9.072, 10.892], [0.024, 10.211, 6.03], [1.717, 5.111, 11.695], [4.045, 9.175, 6.499], [5.022, 2.572, 11.282], [6.815, 3.069, 7.508], [0.403, 8.743, 5.509], [2.076, 5.134, 7.869], [9.358, 0.05, 8.72], [3.682, 5.298, 8.091], [0.218, 3.483, 5.315], [10.279, 6.094, 5.626], [7.656, 1.917, 5.389], [3.562, 8.383, 12.356], [9.855, 5.485, 10.488], [7.758, 4.984, 11.934], [3.986, 3.815, 11.697], [0.621, 7.326, 6.249], [3.753, 5.474, 9.716], [5.719, 2.156, 12.679], [5.048, 10.127, 10.254], [6.539, 9.687, 10.783], [2.228, 7.192, 6.038], [8.952, 8.887, 13.507], [4.264, 2.882, 6.2], [7.805, 0.562, 6.254], [8.265, 0.832, 7.799], [9.094, 2.121, 11.072], [5.82, 3.176, 10.007], [7.467, 5.104, 9.222], [6.435, 10.212, 6.25], [4.238, 3.925, 7.457], [0.425, 4.389, 11.015], [4.31, 6.599, 7.337], [2.123, 8.818, 12.962], [3.308, 7.849, 7.047], [3.31, 5.266, 11.281], [1.093, 7.96, 9.019], [9.791, 0.875, 10.14], [7.058, 3.302, 5.937], [7.934, 8.85, 10.668], [10.221, 9.321, 16.629], [5.545, 3.432, 5.32], [0.199, 7.421, 7.834], [8.203, 1.735, 12.36], [10.174, 7.179, 18.935], [5.519, 6.556, 14.712], [4.292, 3.653, 21.159], [0.41, 3.656, 22.633], [6.044, 8.831, 18.417], [1.102, 8.861, 14.916], [5.708, 5.408, 20.676], [3.178, 5.403, 20.871], [2.852, 0.152, 22.682], [4.569, 10.488, 19.031], [6.956, 1.902, 22.259], [0.384, 5.296, 18.405], [8.429, 5.404, 20.871], [6.957, 8.902, 22.259], [9.252, 1.842, 16.936], [2.348, 10.381, 15.511], [2.252, 5.598, 17.88], [8.101, 7.152, 22.683], [5.661, 3.656, 22.631], [5.705, 1.906, 20.674], [3.268, 3.846, 17.413], [1.707, 8.901, 22.261], [4.722, 8.859, 16.764], [4.397, 3.704, 19.062], [1.706, 5.402, 22.262], [4.293, 7.153, 21.16], [7.183, 0.932, 14.748], [10.052, 7.742, 13.892], [1.706, 1.902, 22.259], [0.411, 0.156, 22.632], [4.664, 5.426, 17.04], [9.544, 3.653, 21.159], [9.543, 7.155, 21.159], [0.41, 7.158, 22.635], [0.456, 1.907, 20.676], [2.298, 8.67, 18.007], [1.579, 0.523, 18.324], [5.842, 8.463, 14.988], [6.043, 5.496, 18.545], [3.179, 8.902, 20.871], [6.887, 3.463, 18.47], [5.745, 4.727, 15.353], [8.102, 0.152, 22.682], [9.863, 5.146, 16.763], [8.449, 0.113, 16.209], [1.426, 3.218, 17.812], [2.851, 7.15, 22.684], [3.178, 1.905, 20.87], [7.117, 5.119, 16.67], [8.428, 8.904, 20.871], [3.205, 10.4, 17.393], [2.852, 3.652, 22.685], [4.647, 7.208, 18.993], [9.542, 0.154, 21.158], [4.188, 1.844, 17.241], [5.754, 1.838, 18.579], [7.3, 8.876, 16.446], [4.292, 0.154, 21.158], [5.66, 0.157, 22.632], [0.458, 5.408, 20.677], [8.429, 1.904, 20.869], [5.66, 7.156, 22.635], [0.43, 9.043, 18.524], [0.457, 8.906, 20.675], [9.656, 0.085, 19.077], [2.143, 7.422, 15.587], [6.957, 5.402, 22.261], [5.707, 8.906, 20.676], [7.139, 7.168, 18.57], [6.946, 0.361, 17.912], [8.102, 3.652, 22.684], [0.089, 1.865, 18.505], [6.058, 6.199, 12.535], [4.668, 8.851, 13.426], [9.514, 10.152, 14.361], [8.838, 5.72, 13.915], [3.053, 1.798, 14.86], [3.839, 3.774, 15.307], [3.349, 7.15, 17.374], [7.098, 3.51, 14.366], [8.716, 7.028, 16.541], [8.484, 3.761, 17.265], [9.679, 3.674, 19.055], [0.754, 10.069, 11.67], [2.514, 5.49, 14.796]]}, "structure_after_r2SCAN": {"cell_angstrom": [10.5, 10.5, 28.0], "elements": "O Si Si O O Si Si O O Si O O Si O O O O O Si O O O O O O O O O Si O O Si O O O Si Si O O O Si O O O Si O O Si O O Si Si Si O Si O O O O Si O O Si Si Si O Si Si O O O O O O Hf O Hf Hf O O O O Hf Hf O Hf O O O O O O Hf Hf O O Hf Hf O O Hf O O Hf Hf O O O O Hf Hf O O Hf O O Hf O O O O O Hf O O Hf O Hf O Hf O O O O Hf O O O Hf O O O O Hf Ag O O Ag Ag O Mg O Ag Mg O Ag Ag", "tags": "0111010000010110100011110101010100000000111101111010001110010101110110011122112221212211122212112211221222211112112111221212121112222212112211211111111111111", "positions_angstrom": [[0.079, 10.281, 7.668], [7.217, 1.657, 13.55], [8.301, 5.6, 10.562], [1.166, 3.513, 9.769], [1.404, 2.57, 7.464], [7.118, 3.434, 9.089], [5.028, 10.358, 7.032], [2.867, 2.865, 5.354], [10.083, 4.404, 7.687], [9.795, 4.608, 6.076], [2.537, 8.238, 8.436], [8.358, 2.695, 9.823], [1.362, 2.436, 5.842], [9.026, 9.153, 11.699], [4.557, 0.959, 10.794], [9.0, 10.304, 5.508], [7.817, 7.152, 10.472], [5.268, 10.115, 8.611], [1.043, 3.939, 8.264], [8.203, 4.44, 5.725], [8.675, 9.169, 9.14], [3.808, 6.524, 11.974], [10.238, 3.039, 11.739], [0.722, 8.028, 10.481], [4.459, 1.349, 6.728], [7.634, 7.947, 13.453], [0.972, 0.906, 5.452], [4.033, 8.886, 10.708], [0.024, 10.211, 6.03], [1.776, 4.975, 11.694], [4.045, 9.175, 6.499], [5.088, 2.432, 11.291], [6.815, 3.069, 7.508], [0.403, 8.743, 5.509], [2.076, 5.134, 7.869], [9.358, 0.05, 8.72], [3.682, 5.298, 8.091], [0.218, 3.483, 5.315], [10.279, 6.094, 5.626], [7.656, 1.917, 5.389], [3.669, 8.223, 12.183], [9.935, 5.387, 10.425], [7.912, 4.916, 11.95], [4.021, 3.657, 11.653], [0.621, 7.326, 6.249], [3.79, 5.372, 9.7], [5.86, 2.102, 12.67], [5.101, 10.014, 10.236], [6.591, 9.569, 10.729], [2.228, 7.192, 6.038], [9.104, 8.551, 13.232], [4.264, 2.882, 6.2], [7.805, 0.562, 6.254], [8.265, 0.832, 7.799], [9.147, 2.013, 11.053], [5.843, 3.011, 9.979], [7.496, 4.995, 9.247], [6.435, 10.212, 6.25], [4.238, 3.925, 7.457], [0.47, 4.292, 11.007], [4.31, 6.599, 7.337], [2.223, 8.645, 12.714], [3.308, 7.849, 7.047], [3.361, 5.116, 11.255], [1.101, 7.926, 9.028], [9.87, 0.822, 10.099], [7.058, 3.302, 5.937], [7.984, 8.744, 10.554], [10.362, 8.771, 16.24], [5.545, 3.432, 5.32], [0.199, 7.421, 7.834], [8.294, 1.468, 12.289], [10.36, 6.641, 18.431], [5.605, 6.248, 14.39], [4.446, 3.144, 20.677], [0.565, 3.147, 22.152], [6.193, 8.379, 18.02], [1.265, 8.399, 14.614], [5.862, 4.899, 20.195], [3.332, 4.894, 20.389], [3.006, -0.357, 22.2], [4.721, 10.012, 18.581], [7.11, 1.393, 21.778], [0.518, 4.756, 17.856], [8.584, 4.894, 20.39], [7.111, 8.392, 21.778], [9.436, 1.381, 16.461], [2.454, 9.976, 15.146], [2.398, 5.067, 17.384], [8.256, 6.642, 22.202], [5.815, 3.147, 22.15], [5.859, 1.397, 20.192], [3.435, 3.32, 16.93], [1.861, 8.391, 21.779], [4.864, 8.442, 16.363], [4.533, 3.151, 18.591], [1.861, 4.893, 21.78], [4.448, 6.644, 20.679], [7.151, 0.346, 14.505], [10.259, 7.439, 13.471], [1.861, 1.393, 21.778], [0.565, -0.353, 22.151], [4.834, 4.921, 16.626], [9.698, 3.144, 20.678], [9.697, 6.645, 20.678], [0.564, 6.648, 22.154], [0.61, 1.398, 20.194], [2.443, 8.149, 17.485], [1.74, -0.016, 17.979], [6.033, 8.147, 14.648], [6.243, 5.078, 18.116], [3.333, 8.393, 20.39], [7.003, 2.989, 17.811], [5.908, 4.403, 14.989], [8.256, -0.358, 22.2], [10.07, 4.556, 16.139], [8.628, -0.393, 15.994], [1.591, 2.676, 17.281], [3.006, 6.641, 22.202], [3.332, 1.396, 20.389], [7.306, 4.912, 16.253], [8.583, 8.394, 20.39], [3.357, 9.923, 16.975], [3.007, 3.143, 22.203], [4.805, 6.704, 18.501], [9.697, -0.355, 20.677], [4.342, 1.327, 16.74], [5.885, 1.387, 18.103], [7.437, 8.391, 16.139], [4.446, -0.356, 20.677], [5.814, -0.352, 22.15], [0.612, 4.898, 20.195], [8.583, 1.395, 20.388], [5.814, 6.647, 22.153], [0.632, 8.546, 18.11], [0.611, 8.397, 20.194], [9.773, -0.416, 18.547], [2.33, 6.909, 15.107], [7.112, 4.893, 21.779], [5.862, 8.397, 20.195], [7.318, 6.738, 18.282], [7.11, -0.109, 17.562], [8.257, 3.143, 22.202], [0.252, 1.387, 18.037], [6.063, 5.995, 12.186], [4.81, 8.725, 13.18], [9.587, 9.811, 14.124], [9.294, 5.218, 13.967], [3.337, 1.29, 14.34], [4.047, 3.324, 14.862], [3.508, 6.635, 16.897], [7.428, 2.97, 14.494], [8.956, 6.633, 16.342], [8.545, 3.243, 16.506], [9.839, 3.183, 18.562], [0.853, 10.055, 11.65], [2.596, 4.937, 14.387]]}, "run_times": ["melt and quench of 2 cells with the learned potential PET-MAD, 64 runs (157 atoms): 2,581 to 6,597 s each on 4 vCPUs (AMD EPYC, Intel Xeon).", "r²SCAN relaxation, 125 runs (157 atoms): 120 to 1,118 s each on 16 vCPUs (AMD EPYC, Intel Xeon).", "HSE06 single point, 4 runs (157 atoms): 373 to 488 s each on 16 vCPUs (AMD EPYC)."]}